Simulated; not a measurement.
{"formula": "Y6O5F8", "space_group": "P1", "property": "orbital make-up of the electronic states", "method": {"name": "r²SCAN, with Löwdin's projections of the states", "program": "our DFT code", "known_error": "In our tests on 61 crystals, our DFT code and VASP agreed within 0.05 eV on a centre and 1 point on a share nine times in ten, but another choice of orbitals often changes a share by 10 to 60% of itself, and typically moves a centre by 0.1 eV, or by 0.3 for an early metal's d and 0.7 for a metal's p."}, "notes": ["Our DFT code projects the states on free atoms' orbitals, made orthogonal by Löwdin's method, and our own script averages over energy, so counts and shares are approximate.", "A shell's centre is the mean energy of the middle 80% of its filled states, over all its element's atoms, and its marks are the means around their 10% and 90% points. Its count includes its share of the bonds, so a formally empty shell has one too.", "What a shell has below the lowest energy that is counted, as in the 2s bands of N, O and F, is left out, so its count can be short.", "Energies are from the valence-band top, and states are counted down to −12 eV. A shell may have gaps between its marks, so its centre is a mean and needn't be a level. Weight in a distant band can pull a mark far out, and the centre too.", "The shares of the highest filled and the lowest empty state are means over any states that are degenerate with them. Those within 0.3 eV can differ, since a flatter band nearby can outweigh that state.", "The rest of the states lies in shells that aren't named, such as most elements' outer s, or in no orbital, as between the atoms. At the lowest empty state it is so large that the named shells are a poor description. Most metals' empty p shells aren't projected on, so their neighbours' counts and shares take in part of that weight.", "The d shell of Y is wide enough to take in part of the neighbours' states, so its weight in the filled states can be too high.", "The remaining notes are on the crystal's structure and ground state.", "The gap in r²SCAN is typically 20 to 30% too narrow, by our tests."], "caution": "The crystal's structure or ground state is in some doubt; see the notes after the results.", "values": {"filled_shells": {"Y 4d": {"electrons_per_atom": 1.1, "centre_eV": -2.95, "lower_mark_eV": -5.1, "upper_mark_eV": -0.9}, "O 2p": {"electrons_per_atom": 4.9, "centre_eV": -1.39, "lower_mark_eV": -2.6, "upper_mark_eV": -0.5}, "F 2p": {"electrons_per_atom": 5.6, "centre_eV": -4.01, "lower_mark_eV": -5.2, "upper_mark_eV": -2.4}}, "shares_within_0.3_eV_of_the_valence_band_top_percent": {"O 2p": 89, "Y 4d": 6, "F 2p": 2, "the rest": 2}, "shares_within_0.3_eV_of_the_conduction_band_bottom_percent": {"Y 4d": 62, "F 2p": 5, "O 2p": 5, "the rest": 28}, "shares_of_the_highest_filled_state_percent": {"O 2p": 91, "Y 4d": 5, "F 2p": 2, "the rest": 2}, "shares_of_the_lowest_empty_state_percent": {"Y 4d": 43, "F 2p": 4, "O 2p": 3, "the rest": 51}}, "structure": {"cell": {"a": 5.436, "b": 5.49, "c": 8.679, "alpha": 73.81, "beta": 88.69, "gamma": 89.22}, "sites": [["Y", "1a", 0, 0, 0], ["Y", "1a", -0.0002, 0.6811, 0.6643], ["Y", "1a", 0.0029, 0.3472, 0.3122], ["Y", "1a", 0.4057, 0.1777, 0.6523], ["Y", "1a", 0.4355, 0.8048, 0.3423], ["Y", "1a", 0.4458, 0.5433, 0.9667], ["O", "1a", 0.1891, 0.5083, 0.4943], ["O", "1a", 0.192, 0.0202, 0.4802], ["O", "1a", 0.2031, 0.3379, 0.8342], ["O", "1a", 0.2111, 0.6721, 0.1548], ["O", "1a", 0.2163, 0.8484, 0.8204], ["F", "1a", 0.2992, 0.172, 0.1549], ["F", "1a", 0.6437, 0.8746, 0.5583], ["F", "1a", 0.6667, 0.4234, 0.4431], ["F", "1a", 0.6872, 0.7074, 0.1407], ["F", "1a", 0.6803, 0.4104, 0.758], ["F", "1a", 0.7177, 0.8881, 0.839], ["F", "1a", 0.82, 0.3509, 0.0439], ["F", "1a", 0.8226, 0.9971, 0.2797]], "relaxed_in": "r²SCAN", "starting_structure": "a calculated one from the Alexandria database"}, "ground_state": {"method": "r²SCAN", "program": "our DFT code", "energy_above_hull_meV_per_atom": 52, "magnetic_order": "none"}, "notes_on_the_results": {"notes": ["The remaining notes are on the crystal's structure and ground state.", "Another structure of this formula, one from the Materials Project in space group P2_1/c, lies 38 meV per atom below the crystal."]}, "run_times": {"this_property": ["Our DFT code, r²SCAN single point with density of states (19 atoms, 75 k-points, 770-point k-mesh for the density of states): 76 s on 16 vCPUs (AMD EPYC)."]}}